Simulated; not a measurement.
{"formula": "Na3NpSb2Se6", "space_group": "C2/m", "property": "magnetic ground state among collinear orders", "method": {"name": "r²SCAN+rVV10", "program": "dft", "known_error": "On compounds of Ce, Yb and the actinides in our tests, it told rightly whether a magnet has a net moment or is an antiferromagnet in 29 of 41, and gave moments to 30 of 43 that have no magnetic order."}, "notes": ["The moments are spins alone, and a site's is that within a sphere whose radius is about 0.4 of its atom's shortest bond.", "The values with spin–orbit coupling rest on a further run, with no atom moved and the spins started along c. All the others leave it out. A small change in an actinide's spin doesn't show that the coupling matters little.", "A partly filled 5f shell has several states in r²SCAN, and a calculation can end in one that is up to 0.1 eV per atom above the lowest, with another gap and another ranking of the magnetic orders.", "The moments on neptunium are the spins alone, without the orbital moment, which opposes the spin and is usually as large or larger. The real moments on neptunium, and their order, may be quite different, or they may vanish.", "r²SCAN puts the filled 5f levels of neptunium too high and the empty ones too low, so the real gap may be much wider than r²SCAN's.", "With spin–orbit coupling a gap in r²SCAN+rVV10 is usually too narrow, so it needn't be nearer the real one than the gap without."], "caution": "Some of these results are doubtful; see the notes after them.", "structure": {"cell": {"a": 7.189, "b": 12.453, "c": 7.322, "beta": 109.08}, "sites": [["Na", "2a", 0, 0, 0], ["Na", "4g", 0, 0.3313, 0], ["Np", "2d", 0, 0.5, 0.5], ["Sb", "4h", 0, 0.1667, 0.5], ["Se", "4i", 0.2412, 0, 0.7388], ["Se", "8j", 0.2479, 0.3306, 0.7368]], "relaxed_in": "r²SCAN+rVV10", "starting_structure": "a calculated one from the Alexandria database"}, "values": {"magnetic_order": "antiferromagnetic", "kind_of_order_is_decided_in_this_method": false, "net_moment_μB_per_formula_unit": 0.0, "site_moments_μB": {"Np": [3.72, -3.72]}, "with_spin_orbit": {"sizes_of_spin_moments_μB": {"Np": 3.58}}, "without_it_on_the_same_k_points": {"sizes_of_spin_moments_μB": {"Np": 3.72}}, "list_of_orders_from_another_structure_or_filling": [{"order": "the ground state's order (spins opposed in 2/3 of the Np–Np pairs at 7.19 Å and all at 7.32 Å)", "energy_meV_per_magnetic_atom": -209}, {"order": "spins opposed in 2/3 of the Np–Np pairs at 7.19 Å and none at 7.32 Å", "energy_meV_per_magnetic_atom": -209}, {"order": "parallel spins", "energy_meV_per_magnetic_atom": 0}, {"order": "spins opposed in none of the Np–Np pairs at 7.19 Å and all at 7.32 Å", "energy_meV_per_magnetic_atom": 0.0}]}, "ground_state": {"method": "r²SCAN+rVV10", "program": "dft", "energy_above_hull_meV_per_atom": 16}, "notes_on_the_results": {"notes": ["By their coarse meshes of k-points, the list's energies can be several meV off.", "The runs in the list of orders had another structure, spin state or filling of the orbitals than the ground state, so their energies don't measure the coupling of its spins.", "Spins are opposed in 2/3 of the Np–Np pairs at 7.19 Å and in all at 7.32 Å. The spins form alternating (1 1 −1) layers, 5.3 Å apart. With its spins parallel, the net moment is 4.00 μB per formula unit, which counts the spin outside the spheres too.", "This is the lowest state found from six collinear starts. The list's distances and energies, per Np, are from rougher runs with fewer k-points, on the structure relaxed from parallel spins. With the full k-points, and relaxed only where that promised a gain, this state lies 209 meV per Np below parallel spins. Relaxing this order promised next to no gain, so its structure is the one to which the parallel start relaxed. The list leaves out further states, from −1.5 up.", "The ground state's band edges weren't searched for again with spin–orbit coupling, so its gap with that may be too wide.", "Its orders lie further apart than couplings of spins could put them, mostly by their fillings of the 5f orbitals, so the order is in doubt."]}}